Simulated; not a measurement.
{"formula": "Gd2NBr3", "space_group": "P-1", "property": "magnetic ground state among collinear orders", "method": {"name": "r²SCAN+rVV10", "program": "dft", "known_error": "On compounds whose moments are Gd's in our tests, it told rightly whether a magnet has a net moment or is an antiferromagnet in 74 of 88, and gave a net moment to 14 of the 68 antiferromagnets. Its competing phases and elements may have used one too. Put on one zero, their energies agreed within 0.13 meV per atom in nine of ten, but about one magnetic run in fifty ended in another state."}, "notes": ["The moments are spins alone, and a site's is that within a sphere whose radius is about 0.4 of its atom's shortest bond.", "A label such as Gd1 counts that element's sites, in the structure's order.", "The gap of a halide in r²SCAN+rVV10 is typically 25 to 35% too narrow, by our tests."], "caution": "Some of these results are doubtful; see the notes after them.", "values": {"magnetic_order": "ferrimagnetic", "kind_of_order_is_decided_in_this_method": false, "net_moment_μB_per_formula_unit": 0.0, "site_moments_μB": {"Gd1": 6.84, "Gd2": -6.83, "Gd3": 6.84, "Gd4": -6.83}, "list_of_orders": [{"order": "the ground state's order (spins opposed in none of the Gd2–Gd4 pairs at 3.33 Å, all of the Gd1–Gd4 pairs at 3.74 Å, none of the Gd2–Gd2 pairs at 4.77 Å, all of the Gd1–Gd2 pairs at 5.60 Å, all of the Gd3–Gd4 pairs at 5.89 Å and all of the Gd2–Gd3 pairs at 5.92 Å)", "energy_meV_per_magnetic_atom": -2.8}, {"order": "spins opposed in none of the Gd2–Gd4 pairs at 3.33 Å, all of the Gd1–Gd4 pairs at 3.74 Å, all of the Gd2–Gd2 pairs at 4.77 Å, none of the Gd1–Gd2 pairs at 5.60 Å, none of the Gd3–Gd4 pairs at 5.89 Å and all of the Gd2–Gd3 pairs at 5.92 Å", "energy_meV_per_magnetic_atom": -2.8}, {"order": "spins opposed in all of the Gd2–Gd4 pairs at 3.33 Å, all of the Gd1–Gd4 pairs at 3.74 Å, none of the Gd2–Gd2 pairs at 4.77 Å, all of the Gd1–Gd2 pairs at 5.60 Å, all of the Gd3–Gd4 pairs at 5.89 Å and all of the Gd2–Gd3 pairs at 5.92 Å", "energy_meV_per_magnetic_atom": -2.7}, {"order": "parallel spins", "energy_meV_per_magnetic_atom": 0}]}, "structure": {"cell": {"a": 8.231, "b": 8.338, "c": 10.264, "alpha": 107.25, "beta": 103.84, "gamma": 99.24}, "sites": [["Gd", "2i", 0.0725, 0.4182, 0.3566], ["Gd", "2i", 0.2002, 0.2571, 0.6742], ["Gd", "2i", 0.3443, 0.5789, 0.0596], ["Gd", "2i", 0.4073, 0.6601, 0.7291], ["N", "2i", 0.1529, 0.4773, 0.5934], ["N", "2i", 0.4023, 0.4721, 0.8521], ["Br", "2i", 0.035, 0.6394, 0.1731], ["Br", "2i", 0.0731, 0.0698, 0.3629], ["Br", "2i", 0.2237, 0.8167, 0.9113], ["Br", "2i", 0.2255, 0.2558, 0.1122], ["Br", "2i", 0.4291, 0.656, 0.4364], ["Br", "2i", 0.4546, 0.0547, 0.7418]], "relaxed_in": "r²SCAN+rVV10", "starting_structure": "a measured one from the Crystallography Open Database"}, "ground_state": {"method": "r²SCAN+rVV10", "program": "dft", "energy_above_hull_meV_per_atom": 0}, "notes_on_the_results": {"notes": ["By their coarse meshes of k-points, the list's energies can be several meV off.", "The magnetic order is undecided, since the lowest states are too close to rank with confidence. One of them has a net moment of 3.5 μB per formula unit, and the values are for another. Its opposed Gd moments are equal, as in an antiferromagnet, and it counts as ferrimagnetic only because no symmetry relates their sites. Spins are parallel out to 3.43 Å, and opposed in all of the Gd1–Gd4 pairs at 3.74 Å and in all of the Gd3–Gd4 pairs at 3.78 Å. The pairs that Br bridges at over 140° are Gd–Br–Gd at 5.89 Å (140°) and 5.92 Å (169°), all opposed.", "This is the lowest state found from 47 collinear starts. The list's distances and energies, per Gd, are from rougher runs with fewer k-points, on the structure relaxed from parallel spins. With the full k-points, and relaxed only where that promised a gain, this state lies 2.8 meV per Gd below parallel spins. Relaxing this order promised next to no gain, so its structure is the one to which the parallel start relaxed. The list leaves out further states, from −2.7 up."]}}